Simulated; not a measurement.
{"formula": "Ti12Zn3Sb", "space_group": "Pmmm", "property": "electric field gradients and quadrupole couplings", "method": {"name": "r²SCAN", "program": "dft", "known_error": "In our tests on 74 crystals, none a known magnet or with a U, 83 quadrupole couplings lay typically 10% from the measured ones, but small ones can be far off, and in four salts with nearly degenerate d orbitals Fe's Mössbauer splittings were mostly 1.6 to 3 times too large."}, "notes": ["The gradients are for atoms at rest. Vzz is the tensor's principal value of largest size. A coupling is the size of eQVzz/h, for the isotope's tabulated quadrupole moment Q (Stone, IAEA, INDC(NDS)-0833, 2021). A site's number counts its element's sites in the structure's order.", "Spin–orbit coupling is left out, which can move the gradients at and beside Sb. In our tests it moved some heavy elements' by next to nothing, and Bi's in Bi₂Se₃ by over half.", "The gradients are those of the magnetic state, whose order, uneven filling of the orbitals or slight distortion can give a site a gradient or an asymmetry that the structure's symmetry forbids. Where it makes a site's atoms differ, the largest is given. An NQR line leaves out the hyperfine field of that order, which would split it."], "caution": "The crystal's structure or ground state is in some doubt; see the notes after the results.", "structure": {"cell": {"a": 5.072, "b": 5.113, "c": 10.183}, "sites": [["Ti", "2i", 0.2514, 0, 0], ["Ti", "2j", 0.2445, 0, 0.5], ["Ti", "2r", 0, 0.5, 0.1218], ["Ti", "2r", 0, 0.5, 0.3669], ["Ti", "4v", 0.5, 0.247, 0.2447], ["Zn", "1f", 0.5, 0.5, 0], ["Zn", "2q", 0, 0, 0.2495], ["Sb", "1h", 0.5, 0.5, 0.5]], "relaxed_in": "r²SCAN", "starting_structure": "a calculated one from the Alexandria database"}, "values": {"sites": {"Ti1": {"Vzz_1e21_V_per_m2": 4.47, "asymmetry": 0.06, "isotope": "49Ti", "quadrupole_coupling_size_MHz": 26.7, "highest_NQR_line_MHz": 5.71}, "Ti2": {"Vzz_1e21_V_per_m2": 4.22, "asymmetry": 0.62, "isotope": "49Ti", "quadrupole_coupling_size_MHz": 25.2, "highest_NQR_line_MHz": 5.18}, "Ti3": {"Vzz_1e21_V_per_m2": 5.04, "asymmetry": 0.03, "isotope": "49Ti", "quadrupole_coupling_size_MHz": 30.1, "highest_NQR_line_MHz": 6.45}, "Ti4": {"Vzz_1e21_V_per_m2": -1.74, "asymmetry": 0.74, "isotope": "49Ti", "quadrupole_coupling_size_MHz": 10.4, "highest_NQR_line_MHz": 2.1}, "Ti5": {"Vzz_1e21_V_per_m2": 2.74, "asymmetry": 0.44, "isotope": "49Ti", "quadrupole_coupling_size_MHz": 16.4, "highest_NQR_line_MHz": 3.44}, "Zn1": {"Vzz_1e21_V_per_m2": -0.09, "asymmetry": 0.5, "isotope": "67Zn", "quadrupole_coupling_size_MHz": 0.256, "highest_NQR_line_MHz": 0.074}, "Zn2": {"Vzz_1e21_V_per_m2": 0.1, "asymmetry": 0.69, "isotope": "67Zn", "quadrupole_coupling_size_MHz": 0.303, "highest_NQR_line_MHz": 0.084}, "Sb": {"Vzz_1e21_V_per_m2": 2.2, "asymmetry": 0.05, "Vzz_axis": "along c", "isotope": "121Sb", "quadrupole_coupling_size_MHz": 28.9, "highest_NQR_line_MHz": 8.67}}}, "ground_state": {"method": "r²SCAN", "program": "dft", "energy_above_hull_meV_per_atom": 19, "magnetic_order": "antiferromagnetic", "kind_of_order_is_decided_in_this_method": false}, "notes_on_the_results": {"notes": ["By Löwdin's projections, Sb's p orbital along the axis of Vzz holds 1.31 electrons, and the two across it 1.31 each on average. These counts move charge from anions to cations, so they compare only between sites with like neighbours, and to about 0.03 electron. In our tests an imbalance of under 0.2 electron followed the gradient poorly.", "At Ti1, Ti2, Ti3, Ti4, Ti5, Zn1 and Zn2, a coarser mesh of k-points may change the gradient by up to a quarter, or by 0.04 × 10²¹ V/m² where it is small.", "The remaining notes are on the crystal's structure and ground state.", "The magnetic order is undecided, since the lowest states are too close to rank with confidence. DFT often gives a metal weak moments that the real one lacks, so this one's may not be real."]}, "run_times": {"this_property": ["r²SCAN single point with electric field gradients, 2 runs (32 atoms, spin-polarised): 82 s (108 k-points) and 1.9 min (192 k-points) on 16 vCPUs (AMD EPYC).", "r²SCAN single point (32 atoms, 192 k-points, spin-polarised): 2.1 min on 16 vCPUs (AMD EPYC).", "Together these used 86 vCPU-minutes."]}}